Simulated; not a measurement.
{"formula": "Mg6Ir5Cu", "space_group": "Cmmm", "property": "electric field gradients and quadrupole couplings", "method": {"name": "r²SCAN", "program": "dft", "known_error": "In our tests on 74 crystals, 83 quadrupole couplings of various elements lay typically 10% from the measured ones, and within 25% four times in five, though small ones can be far off."}, "notes": ["Spin–orbit coupling is left out, which can move the gradients at and beside Ir. In our tests it moved some heavy elements' by next to nothing, and Bi's in Bi₂Se₃ by over half."], "caution": "Some of these results are doubtful; see the notes after them.", "structure": {"cell": {"a": 4.342, "b": 13.032, "c": 6.26}, "sites": [["Mg", "4k", 0, 0, 0.2494], ["Mg", "8n", 0, 0.3318, 0.2477], ["Ir", "2b", 0.5, 0, 0], ["Ir", "4i", 0, 0.164, 0], ["Ir", "4j", 0, 0.1648, 0.5], ["Cu", "2c", 0.5, 0, 0.5]], "relaxed_in": "r²SCAN", "starting_structure": "a calculated one from the Alexandria database"}, "values": {"sites": null}, "ground_state": {"method": "r²SCAN", "program": "dft", "energy_above_hull_meV_per_atom": 72, "magnetic_order": "none"}, "notes_on_the_results": {"notes": ["The gradients are for atoms at rest. Vzz is the tensor's principal value of largest size, in 10²¹ V/m², and η its asymmetry. C_Q is the size of eQVzz/h, for ¹⁹¹Ir, which has spin 3/2 and Q = +816 mb (Stone, IAEA, INDC(NDS)-0833, 2021). A site's number counts its element's sites in the structure's order. None is given as a value, since a gradient at Ir didn't settle.", "At Ir1, Vzz = +14.0 along c and η = 0.08, so ¹⁹¹Ir has C_Q = 276 MHz and its NQR line at 138 MHz.", "The gradient at Ir2 didn't settle, since its Vzz of about −1.24 changes by 0.74 on a coarser mesh of k-points.", "At Ir3, Vzz = −5.75 along c and η = 0.06, so ¹⁹¹Ir has C_Q = 113 MHz and its NQR line at 56.7 MHz. A coarser mesh of k-points changes it by 13%.", "By Löwdin's projections, Ir1's d orbitals hold 8.64 electrons, and dxy + dx²−y² − (dxz + dyz)/2 − dz² is −0.17, with z along the axis of Vzz; Ir3's d orbitals hold 8.66 electrons, and dxy + dx²−y² − (dxz + dyz)/2 − dz² is +0.06, with z along the axis of Vzz. These counts move charge from anions to cations, so they compare only between sites with like neighbours, and to about 0.03 electron. A positive imbalance makes Vzz more positive, but uneven p orbitals, which aren't counted, often outweigh it.", "Vzz at other sites: Mg1 +0.94, Mg2 +0.59, Cu −0.50.", "At another element's site that isn't called unsure, a coarser mesh of k-points may change the gradient by up to a quarter, or by 0.04 × 10²¹ V/m² where it is small."]}, "run_times": {"this_property": ["r²SCAN single point with electric field gradients (12 atoms, 1,050 k-points, 800 eV cutoff): 38 s on 16 vCPUs (AMD EPYC).", "r²SCAN single point with electric field gradients (12 atoms, 480 k-points, 800 eV cutoff): 3.0 min on 4 vCPUs (Intel Xeon).", "r²SCAN single point (12 atoms, 480 k-points): 68 s on 4 vCPUs (Intel Xeon).", "Together these used 27 vCPU-minutes."]}}